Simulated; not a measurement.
{"formula": "Ba2NiTcO6", "space_group": "R-3m", "property": "magnetic ordering temperature, exchange couplings and magnons", "method": {"name": "r²SCAN+U (U = 2.4 eV on Ni) fit to collinear orders' energies, with a classical Monte Carlo", "program": "The DFT code and UppASD 6.0.2", "known_error": "On oxides and fluorides with a U it was mostly too low, and came within a quarter of the measured ordering temperature for 7 of 9 in our first test but only 1 of 11 in a second, where it gave 0.1 to 2 times the measured one, and it was far too high for a ferromagnetic iodide."}, "notes": ["These values belong to the calculated collinear order, which may well not be the real one, and another order would have others.", "The couplings are from the energies of collinear orders, with the relaxed crystal held. 15 runs were made, in cells of up to 40 atoms. The k-meshes have 32 to 64 points.", "The Curie–Weiss temperature is much rougher than an ordering temperature, and can have the wrong sign where couplings compete.", "A coupling's neighbours are the number of such pairs that an atom of its first site has, on average.", "With a U the couplings and magnons may still be too strong. Classical spins order too low, which can hide that in the temperature.", "An element's sites are numbered as they come in the structure.", "The remaining notes are on the crystal's structure and ground state.", "r²SCAN+U can choose the wrong magnetic order, or give one to a crystal that really has none."], "caution": "Some of these results are doubtful; see the notes after them.", "values": {"curie_temperature_K": 101, "mean_field_temperature_K": 184, "curie_weiss_temperature_K": 76, "model_keeps_the_order": true, "magnon_bandwidth_meV": 198, "spin_wave_stiffness_meV_Å2": 137, "exchange_stiffness_pJ_per_m": 1.2, "mean_spins_with_what_they_induce_μB": {"Ni": 2.0, "Tc1": 1.0, "Tc2": 1.0}, "chief_couplings": [{"pair": "Ni–Tc2", "distance_Å": 2.61, "neighbours": 1, "J_meV": 23.5}, {"pair": "Ni–Ni", "distance_Å": 5.23, "neighbours": 1, "J_meV": -9.2}, {"pair": "Tc2–Tc2", "distance_Å": 5.76, "neighbours": 6, "J_meV": 3.0}, {"pair": "Tc1–Tc2", "distance_Å": 5.76, "neighbours": 6, "J_meV": 3.3}, {"pair": "Ni–Tc1", "distance_Å": 6.97, "neighbours": 3, "J_meV": 0.8}]}, "structure": {"cell": {"a": 5.757, "c": 28.22}, "sites": [["Ba", "6c", 0, 0, 0.1273], ["Ba", "6c", 0, 0, 0.2857], ["Ni", "6c", 0, 0, 0.4073], ["Tc", "3a", 0, 0, 0], ["Tc", "3b", 0, 0, 0.5], ["O", "18h", 0.1543, 0.8457, 0.4593], ["O", "18h", 0.1584, 0.8416, 0.0383]], "relaxed_in": "r²SCAN+U (U = 2.4 eV on Ni)", "starting_structure": "a calculated one from the Alexandria database"}, "ground_state": {"method": "r²SCAN+U", "program": "dft", "energy_above_hull_meV_per_atom": 17, "magnetic_order": "ferromagnetic", "kind_of_order_is_decided_in_this_method": false}, "notes_on_the_results": {"notes": ["Those differ slightly, which adds to the error of any difference between the runs, and can by itself fail a check.", "They are fitted to E = −Σ J e·e over pairs of unit vectors, so a positive J favours parallel spins. There are 10 couplings, out to 7.0 Å, which take in those of longer bonds. Of the couplings, 5 are too small to tell from none, and taken as none. The fit misses the energies by 1.6 meV per spin, where those energies span 37 meV per spin. So large a misfit could hide weak couplings that matter, so the results are rough.", "All of one atom's couplings add up to: Ni +16.7, Tc1 +24.6, Tc2 +84.9 meV.", "In the model this order is stable against every small turn, so no spiral, canting or other order lies lower.", "The magnons are from linear spin-wave theory without anisotropy. Their stiffness is the geometric mean of three principal values that run from 120 to 170 meV Å².", "With the same couplings, quantum spins that all had one S would have mean-field and Curie–Weiss temperatures (S + 1)/S times as large as these classical ones. But the model's moments differ in size, and if the real spins do too, no such factor holds.", "The remaining notes are on the crystal's structure and ground state.", "The crystal lies 17 meV per atom above another structure of this formula, one from our own calculations in space group Fm-3m.", "The magnetic order is undecided, since the lowest states are too close to rank with confidence.", "The crystal has moments on Tc, which has no U, and in our tests on such compounds so narrow a gap in r²SCAN+U was typically a seventh of HSE06's."]}, "run_times": {"this_property": ["r²SCAN+U single point, 8 runs (40 atoms, 32 k-points, spin-polarised): 23 s to 1.8 min each on 16 vCPUs (Intel Xeon), summing to 6.2 min.", "r²SCAN+U single point, 6 runs (20 atoms, 64 k-points, spin-polarised): 28 to 44 s each on 4 vCPUs (Intel Xeon), summing to 3.8 min.", "r²SCAN+U single point (40 atoms, 32 k-points, spin-polarised): 95 s on 16 vCPUs (Intel Xeon).", "UppASD, classical Heisenberg Monte Carlo temperature scan with the model's ground state and spin waves (4 spins and 18 couplings per cell, supercells of some thousands of spins): 37 s on 16 vCPUs (AMD EPYC).", "Together these used 2.5 vCPU-hours."]}}